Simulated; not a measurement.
{"formula": "YSc", "space_group": "Pnma", "property": "magnetic ground state among collinear orders", "method": {"name": "r²SCAN", "program": "dft", "known_error": "On metals with no moment on V to Ni or in an f shell in our tests, it told rightly whether a magnet has a net moment or is an antiferromagnet in 4 of 7, gave moments to 7 of 18 that have no magnetic order, and made weak magnets' moments several times too large. Its competing phases and elements may have used any of our builds. Put on one zero, their energies agreed within 0.13 meV per atom in nine of ten, but about one magnetic run in fifty ended in another state."}, "notes": ["The moments are spins alone, and a site's is that within a sphere whose radius is about 0.4 of its atom's shortest bond.", "r²SCAN can give a metal moments that are too large, or that the real one lacks, and can choose the wrong order."], "caution": "Some of these results are doubtful; see the notes after them.", "structure": {"cell": {"a": 6.032, "b": 5.594, "c": 6.929}, "sites": [["Y", "4c", 0.0927, 0.25, 0.1267], ["Sc", "4c", 0.075, 0.25, 0.6232]], "relaxed_in": "r²SCAN", "starting_structure": "a calculated one from the Alexandria database"}, "values": {"magnetic_order": "ferromagnetic", "kind_of_order_is_decided_in_this_method": true, "net_moment_μB_per_formula_unit": 1.36, "magnetisation_T": 0.27, "site_moments_μB": {"Y": 0.31, "Sc": 0.53}, "spin_polarisation_at_fermi_level_percent": -9, "list_of_orders": [{"order": "parallel spins", "energy_meV_per_magnetic_atom": 0}, {"order": "spins opposed in half of the Sc–Sc pairs at 3.40 Å, half of the Y–Y pairs at 3.49 Å and none of the Sc–Sc pairs at 3.49 Å (0.4 μB on Sc)", "energy_meV_per_magnetic_atom": 10.5}, {"order": "spins opposed in half of the Sc–Sc pairs at 3.40 Å and none at 3.49 Å (0.1 μB on Y)", "energy_meV_per_magnetic_atom": 20}]}, "ground_state": {"method": "r²SCAN", "program": "dft", "energy_above_hull_meV_per_atom": 34}, "notes_on_the_results": {"notes": ["By their coarse meshes of k-points, the list's energies can be several meV off.", "The polarisation is averaged over about 0.1 eV, and is negative since it favours the minority spin.", "This is the lowest state found from 18 collinear starts. The list's distances and energies, per Y or Sc atom, are from rougher runs with fewer k-points, on the structure relaxed from parallel spins. With the two compared states relaxed and with the full k-points, the best other state lies 10.6 meV per Y or Sc atom higher. The list leaves out further states, from +21 up."]}}